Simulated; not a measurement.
{"formula": "Rb2MgCl4", "space_group": "I4/mmm", "property": "Bader charges", "method": {"name": "r²SCAN+rVV10, with Bader's analysis of the density", "program": "our DFT code", "known_error": "In our tests on over 100 crystals, our DFT code's and VASP's mean charges of an element differed by 0.01 e in the median, and by about 0.3 e at most, in perchlorates, where our DFT code's match a calculation with all the electrons."}, "notes": ["A Bader charge is not an oxidation state: in a salt it's usually smaller, and in an alloy it also counts how the atoms share the space.", "Our own script averages the atoms' charges, and gives any maximum of the density on a bond between two like atoms of a non-metal or metalloid to those atoms.", "The remaining notes are on the crystal's structure and ground state.", "The gap of a halide in r²SCAN+rVV10 is typically 25 to 35% too narrow, by our tests."], "caution": "The crystal's structure or ground state is in some doubt; see the notes after the results.", "structure": {"cell": {"a": 4.949, "c": 16.098}, "sites": [["Rb", "4e", 0, 0, 0.3569], ["Mg", "2a", 0, 0, 0], ["Cl", "4c", 0, 0.5, 0], ["Cl", "4e", 0, 0, 0.1558]], "relaxed_in": "r²SCAN+rVV10", "starting_structure": "a calculated one from the Materials Project"}, "values": {"mean_charges_e": {"Rb": 0.87, "Mg": 1.74, "Cl": -0.87}, "mean_basin_volumes_Å3": {"Rb": 27.9, "Mg": 5.4, "Cl": 32.8}}, "ground_state": {"method": "r²SCAN+rVV10", "program": "our DFT code", "energy_above_hull_meV_per_atom": 0, "magnetic_order": "none"}, "notes_on_the_results": {"notes": ["The basins leave out 2% of the cell, where the density is under 0.001 electrons per bohr³.", "The remaining notes are on the crystal's structure and ground state.", "Learned potentials relaxed some other structures of this formula and put them higher, and DFT didn't calculate them, so one may still be lower."]}, "run_times": {"this_property": ["Our DFT code, r²SCAN+rVV10 single point with Bader charges (7 atoms, 243 k-points): 20 s on 4 vCPUs (Intel Xeon)."]}}